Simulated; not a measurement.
{"formula": "IrPd", "space_group": "Pmmn", "property": "Mössbauer parameters", "of": {"nucleus": "193Ir"}, "method": {"name": "r²SCAN", "program": "dft", "known_error": "These runs use's own PAW data, which differ from the ground state's."}, "notes": ["Spin–orbit coupling is left out, which can move the gradients at and beside Ir. In our tests it moved some heavy elements' by next to nothing, and Bi's in Bi₂Se₃ by over half."], "values": {"sites": {"Ir": {"isomer_shift_mm_per_s": 0.2, "quadrupole_splitting_mm_per_s": 0.69, "Vzz_1e21_V_per_m2": 4.4, "asymmetry": 0.34, "Vzz_axis": "along b"}}}, "structure": {"origin_choice": 2, "cell": {"a": 2.743, "b": 3.842, "c": 5.503}, "sites": [["Ir", "2a", 0.25, 0.25, 0.1103], ["Pd", "2a", 0.25, 0.25, 0.6249]], "relaxed_in": "r²SCAN", "starting_structure": "a calculated one from the Alexandria database"}, "ground_state": {"method": "r²SCAN", "program": "dft", "energy_above_hull_meV_per_atom": 81, "magnetic_order": "none"}, "notes_on_the_results": {"notes": ["The parameters are for atoms at rest. Velocities are for the γ ray of 73 keV. The splitting has the sign of eQVzz, for the ground level's tabulated quadrupole moment Q of +751 mb (Stone, IAEA, INDC(NDS)-0833, 2021).", "By Löwdin's projections in the DFT code, Ir's d orbitals hold 7.84 electrons, and dxy + dx²−y² − (dxz + dyz)/2 − dz² is +0.07, with z along the axis of Vzz. These counts move charge from anions to cations, so they compare only between sites with like neighbours, and to about 0.03 electron. A positive imbalance makes Vzz more positive, but uneven p orbitals, which aren't counted, often outweigh it.", "The isomer shift is against Ir metal, from the density at the nucleus by a straight line that is fitted to the measured shifts of 7 sites. So few sites make the known error itself unsure, and five of them are complex ions, which we calculated in salts of our own choice."]}, "run_times": {"this_property": ["r²SCAN single point with electric field gradients (4 atoms, 17,052 k-points): 56 s on 16 vCPUs (Intel Xeon).", "r²SCAN single point with electric field gradients on a coarser k-mesh as a check (4 atoms, 6,776 k-points): 44 s on 4 vCPUs (Intel Xeon).", "r²SCAN single point (4 atoms, 3,564 k-points): 48 s on 4 vCPUs (Intel Xeon).", "Together these used 21 vCPU-minutes."]}}